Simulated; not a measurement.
{"property": "capture of carriers at a defect's level", "host": "4H-SiC", "formula": "SiC", "space_group": "P6_3mc", "defect": "F on a site of C next to Ti on a site of Si", "symbol": "F_C–Ti_Si", "level": "(+1/0)", "lies_on": "the hexagonal site of C and the quasi-cubic site of Si", "method": "Every value is calculated by DFT, and not measured, in our plane-wave PAW DFT code. Each is under its method's name: the screened hybrid HSE06; DD-r²SCAN, which is r²SCAN with a share of 1/ε∞ = 0.151 of unscreened exact exchange; the middle-range hybrid HISS; or plain r²SCAN, whose gap is too narrow. The cell has 160 sites, on r²SCAN's lattice, with a shifted 2×2×2 k-mesh and smooth cutoffs centred on 510 eV (HSE06 and HISS) and 570 eV (DD-r²SCAN and r²SCAN). Each charge's start came from a search of many sites, shapes and spins in r²SCAN and HSE06, on an earlier build. HSE06 relaxed those starts. To find two states that a downhill path joins, one charge's structure is then given the other charge and relaxed. Each method relaxed both states at those spins, and followed each along the line through the minima, with closed shells kept unpolarised. Lower electronic states were searched for at both minima's structures, and not at the other points. The points take a looser SCF tolerance than the default, which moved a test's energy by under 0.2 meV. Where the carrier leaves its orbital on the defect, the difference of the two curves is extended as a straight line. Levels have Kumagai and Oba's correction (Phys. Rev. B 89, 195205), and count from that method's own band edges. The ions beyond the cell are added, as a second vibration that a point charge displaces, to the relaxation energies, Huang–Rhys factors, light, barriers and cross-sections. Cross-sections follow Alkauskas, Yan and Van de Walle (Phys. Rev. B 90, 075202), on each method's anharmonic curves. All take HSE06's electron–phonon coupling with the bands within 26 meV of the edge, uncorrected for the cell's charge, and a point charge's Sommerfeld factor at HSE06's harmonic mean mass. That analysis is by our own code. There is no spin–orbit coupling, dispersion term, vibrational entropy or narrowing of the gap by vibrations.", "lab_check": {"result": "This kind missed most of the marks that were set before it was compared with measurements. Only its levels passed. The figures are HSE06's, mostly for Si, Ge and GaN, and no gate oxide or silicon nitride was checked.", "levels": "Passed in HSE06 and DD-r²SCAN, and missed in the other two. 55 of 57 were found, and missed by 0.13 eV on average (10% of the gap), and by up to 0.67. DD-r²SCAN's missed by 0.13, HISS's by 0.18 and r²SCAN's by 0.28. Differences within a host missed by 0.14 eV, which is 90% of their mean size, though those over 0.2 eV had the right sign in 93% of pairs. The only three in oxides (Ga₂O₃ and ZnO) were all about 0.4 eV too shallow (34 to 71% of their depth). HSE06's gaps of GaN and AlN are 8% too narrow, and the other hybrids' 5 to 16% too wide. Oxides' gaps may be further off.", "relaxation_energies": "Missed. 20 were too large by 0.17 eV on average (53% of the measured mean), as an offset and not a factor, and the other hybrids' were larger still. In GaN about 0.07 eV of that comes from how the measured ones are defined. Changes within a host were good to 28%, and those over 0.1 eV had the right sign in 96% of pairs. Ten phonon energies were 37% too low, largely as they leave out the ions beyond the cell.", "light": "Missed. All 16 energies were too low, by 0.45 eV on average (17%; DD-r²SCAN's missed by 12% and HISS's by 11%) and by up to 1.3 in ZnO, though changes over 0.2 eV within a host all had the right sign. Ten widths in GaN were within 11% on average, but their order was unreliable.", "cross_sections": "Missed badly. 30 of 44 got a value. The 16 that release under three times their relaxation energy were off by a median factor of 10, and by up to 10⁵. The other 14 were off by a median factor of about 6,000, and by up to 10¹⁰ or more, nearly all too low, as were all 7 at attractive centres.", "barriers": "Missed. The cross-sections' own had a value for only 11, which missed by 0.02 eV on average, or as much as their size. Of the 16 classical barriers on the curves, 8 were under 0.1 eV, and the rest were 0.12 to 2.3 eV. So a high barrier or a small cross-section here doesn't show that the real capture is slow."}, "known_error": "A random sample, of 69 levels of 25 defects, was repeated in HSE06 in a cell about twice as large, at one k-point. In gaps over 2 eV the levels moved by 0.3% of the gap on average, the relaxation energies by 1.5% of their mean and the barriers by 5% of theirs. In narrower gaps those were 1.3%, 7% and 27%, the last mostly in a few cases. Cross-sections typically moved under twofold, but at worst by over 10⁵ (in Ge). By the later, fuller set of those repeats, about one in nine distances between the minima, and one in seven Huang–Rhys factors, moved by 10% or more. Searching 26 crossings in all coordinates changed their barriers by about 20% of their mean, and lowered 5 by over 0.1 eV. In a small cell, VASP's HSE06 repeated 172 sums of the two relaxation energies to 0.3% of their mean in the wider gaps, and to 0.5% in the narrower. In one more it ended in another electronic state, and was 55% higher. A barrier that rests on an extended curve is rough. Searching 61 defects again, with three times the random moves, found a lower state at 7 of their 183 stable charges (4%).", "definitions": "Q is the mass-weighted distance along the straight line from the higher charge's minimum (x = 0) to the lower's (x = 1). A charge's relaxation energy is its energy at the other's structure above its own minimum. Its phonon energy is from the cell's curvature along Q about that minimum, and its Huang–Rhys factor counts the phonons in its relaxation. A barrier on the curves is the least classical energy at which the two states meet, with the carrier at its band's edge. Tunnelling or a crossing off the line can make a real activation energy far lower, and a repulsive centre's field adds to it. Marcus's is (released − λ)²/4λ, for the mean relaxation energy λ, where the two are within twofold. A capture is inverted if it releases more than the final charge's relaxation energy. Light's energies are vertical ones, between the level and that band's edge. They're given where they lie in the gap and both charges keep the carrier on the defect, and don't show that it glows. A width is at half height, for a Gaussian. It takes one vibration along the line for all those in the cell, and so is narrower than they would give wherever soft and stiff ones both take part. A cross-section is for direct capture by many phonons alone, into one final structure, and is the coefficient over √(3kT/m), with the density-of-states mass. It leaves out capture through excited or hydrogen-like states, other vibrations, Auger capture and light, so a real one can be far larger. The carrier is taken to be in its band, though many oxides trap holes by themselves. A host's atom between the sites, with an empty site beside it, has sometimes just swung aside by about 1 Å, with its bonds whole. A small v is a vacancy.", "notes_with_values_in_HSE06_unless_they_name_another_method": ["Some of these results are doubtful; see the notes after them."], "band_gap_eV": {"HSE06": 3.14, "DD-r²SCAN": 3.5, "HISS": 3.68, "r²SCAN": 2.61}, "level_above_valence_band_eV": {"HSE06": 2.18, "DD-r²SCAN": 2.31, "HISS": 2.26, "r²SCAN": 1.93}, "distance_between_the_minima_u½Å": {"HSE06": 0.82, "DD-r²SCAN": 0.81, "HISS": 0.85, "r²SCAN": 0.78}, "longest_move_of_an_atom_Å": {"HSE06": 0.08, "DD-r²SCAN": 0.08, "HISS": 0.08, "r²SCAN": 0.08}, "part_of_each_relaxation_energy_from_ions_beyond_the_cell_eV": 0.09, "states": [{"charge": 1, "net_spin_μB": 0, "structure_in_HSE06": "One F lies 0.79 Å from a 4-fold site of C, with 2 Si at 1.84 to 1.85 Å and 1 Ti at 2.14 Å. One Ti lies 0.36 Å from a 4-fold site of Si, with 3 C at 1.97 to 2.18 Å and 1 F at 2.14 Å. Those two atoms are 2.14 Å apart.", "relaxation_energy_eV": {"HSE06": 0.37, "DD-r²SCAN": 0.37, "HISS": 0.41, "r²SCAN": 0.33}, "phonon_energy_meV": {"HSE06": 60, "DD-r²SCAN": 61, "HISS": 62, "r²SCAN": 58}, "Huang_Rhys_factor": {"HSE06": 5.4, "DD-r²SCAN": 5.4, "HISS": 5.9, "r²SCAN": 4.9}}, {"charge": 0, "net_spin_μB": 1, "structure_in_HSE06": "One F lies 0.86 Å from a 4-fold site of C, with 2 Si at 1.83 to 1.85 Å and 1 Ti at 2.09 Å. One Ti lies 0.40 Å from a 4-fold site of Si, with 3 C at 2.05 to 2.24 Å and 1 F at 2.09 Å. Those two atoms are 2.09 Å apart.", "relaxation_energy_eV": {"HSE06": 0.36, "DD-r²SCAN": 0.36, "HISS": 0.41, "r²SCAN": 0.31}, "phonon_energy_meV": {"HSE06": 58, "DD-r²SCAN": 59, "HISS": 60, "r²SCAN": 56}, "Huang_Rhys_factor": {"HSE06": 5.4, "DD-r²SCAN": 5.4, "HISS": 6.1, "r²SCAN": 4.7}}], "electron_capture": {"reaction": "F_C–Ti_Si(+1) + e⁻ → F_C–Ti_Si(0)", "centre": "attractive", "energy_released_eV": {"HSE06": 0.96, "DD-r²SCAN": 1.19, "HISS": 1.42, "r²SCAN": 0.68}, "barrier_rests_on_an_extended_curve_in": "HSE06, DD-r²SCAN and r²SCAN", "Marcus's_barrier_eV": {"HSE06": 0.25, "DD-r²SCAN": 0.46, "HISS": 0.63, "r²SCAN": 0.1}, "emitted_light_eV": {"HSE06": 0.6, "DD-r²SCAN": 0.82, "HISS": 1.01, "r²SCAN": 0.37}, "its_width_at_0_K_eV": {"HSE06": 0.38, "DD-r²SCAN": 0.39, "HISS": 0.41}, "absorbed_light_that_frees_the_carrier_eV": {"HSE06": 1.32, "DD-r²SCAN": 1.56, "HISS": 1.84, "r²SCAN": 1.01}, "doubts_on_the_cross_section": "An attractive centre often captures much faster through its hydrogen-like states.", "direct_multiphonon_cross_section_at_300_K_cm²": {"HSE06": 5.4e-16, "DD-r²SCAN": 3.3e-17, "HISS": 4.6e-18, "r²SCAN": 4e-15}, "its_range_among_the_hybrids_in_decades": 2.1, "in_HSE06": {"coupling_eV_per_u½Å": 0.044, "coupling_taken_at": "F_C–Ti_Si(0)", "Sommerfeld_factor_at_300_K": 9.5, "coefficient_at_300_K_cm³_per_s": 1.1e-08, "cross_section_cm²": {"150 K": 8.1e-16, "450 K": 5.5e-16}, "its_activation_energy_near_300_K_eV": -0.01}}, "hole_capture": {"reaction": "F_C–Ti_Si(0) + h⁺ → F_C–Ti_Si(+1)", "centre": "neutral", "energy_released_eV": {"HSE06": 2.18, "DD-r²SCAN": 2.31, "HISS": 2.26, "r²SCAN": 1.93}, "barrier_on_the_curves_eV": {"DD-r²SCAN": "over 2.5"}, "Marcus's_barrier_eV": {"HSE06": 2.29, "DD-r²SCAN": "over 2.5", "HISS": 2.08, "r²SCAN": 2.02}, "emitted_light_eV": {"HSE06": 1.82, "DD-r²SCAN": 1.94, "HISS": 1.85, "r²SCAN": 1.6}, "its_width_at_0_K_eV": {"HSE06": 0.39, "DD-r²SCAN": 0.39, "HISS": 0.41, "r²SCAN": 0.37}, "absorbed_light_that_frees_the_carrier_eV": {"HSE06": 2.54, "DD-r²SCAN": 2.68, "HISS": 2.67, "r²SCAN": 2.24}, "doubts_on_the_cross_section": "In HSE06 the capture releases over three times its relaxation energy, where one vibration gives far too little, and other routes usually take over.", "direct_multiphonon_cross_section_at_300_K_cm²": {"HSE06": "under 1e-24", "DD-r²SCAN": "under 1e-24", "HISS": "under 1e-24", "r²SCAN": "under 1e-24"}, "in_HSE06": {"coupling_eV_per_u½Å": 0.0055, "coupling_taken_at": "F_C–Ti_Si(+1)", "Sommerfeld_factor_at_300_K": 1.0}}, "agreement_between_methods": {"the_level_lies": {"in the gap's upper half": "HSE06, DD-r²SCAN, HISS and r²SCAN"}, "the_lower_barrier_on_the_curves_is": {"the electron's": "HSE06, DD-r²SCAN, HISS and r²SCAN"}, "the_electron's_capture_is": {"inverted": "HSE06, DD-r²SCAN, HISS and r²SCAN"}, "the_hole's_capture_is": {"inverted": "HSE06, DD-r²SCAN, HISS and r²SCAN"}, "range_of_λ_among_the_hybrids_as_percent_of_its_mean": 13}, "atoms_in_HSE06": {"orbital_that_takes_the_carrier": "By Löwdin's projections at x = 0.5 and one k-point, which can make like atoms differ, it has 80% on Ti1 (mostly d), and 2% on the half of the atoms that is furthest from the defect.", "bonds_and_near_distances_that_change_most_Å_from_+1_to_0": ["C2–Ti1 1.973 → 2.054", "C1–Ti1 1.972 → 2.052", "C3–Ti1 2.184 → 2.239", "F1–Ti1 2.138 → 2.090", "Si4–C2 1.884 → 1.846", "Si3–C1 1.883 → 1.846"], "columns": "atom | place at x = 0, in Å from the defect's middle | move to x = 1, in Å | moments at x = 0 and 1, in μB | Bader charges likewise", "nearest_atoms": ["F1 | 0.91 0.52 0.18 | 0.02 0.00 0.06 | 0.00 0.00 | -0.98 -0.99", "Ti1 | -0.91 -0.52 -0.18 | 0.07 0.04 0.00 | 0.00 0.80 | 1.78 1.63", "Si1 | 2.31 -0.68 0.30 | -0.01 -0.01 -0.01 | 0.00 0.00 | 2.91 2.90", "Si2 | 0.56 2.34 0.30 | -0.01 -0.01 -0.01 | 0.00 0.00 | 2.90 2.89", "C1 | -1.03 -2.46 -0.53 | -0.01 -0.03 -0.02 | 0.00 0.01 | -2.59 -2.71", "C2 | -2.65 0.35 -0.53 | -0.03 0.01 -0.02 | 0.00 0.02 | -2.59 -2.71", "C3 | -0.98 -0.56 2.00 | 0.00 0.00 0.05 | 0.00 0.01 | -2.64 -2.71", "Si3 | -1.04 -2.41 -2.41 | 0.00 0.00 0.02 | 0.00 0.02 | 2.86 2.87", "Si4 | -2.61 0.30 -2.41 | 0.00 0.00 0.02 | 0.00 0.02 | 2.86 2.87"]}, "curves_in_HSE06": {"columns": "x | Q in u½Å | the cell's energy in eV above its own minimum, of F_C–Ti_Si(+1) | of F_C–Ti_Si(0). Brackets mark a point that the curve leaves out, as one charge's electrons are changing their state there or before it, and a dash one that wasn't obtained.", "points": ["-2.90 | -2.36 | 2.608 | –", "-2.15 | -1.75 | 1.408 | –", "-1.43 | -1.17 | 0.609 | (1.228)", "-0.71 | -0.58 | 0.145 | 0.789", "0.00 | 0.00 | 0.000 | 0.269", "0.25 | 0.20 | 0.018 | 0.151", "0.50 | 0.41 | 0.070 | 0.067", "0.75 | 0.61 | 0.157 | 0.017", "1.00 | 0.82 | 0.277 | 0.000", "1.72 | 1.41 | 0.803 | 0.137", "2.52 | 2.05 | 1.669 | 0.595", "3.34 | 2.72 | 2.867 | 1.394", "4.22 | 3.44 | 4.452 | 2.594"]}, "host_crystal": {"primitive_cell_Å": ["3.0779 0.0000 0.0000", "-1.5390 2.6655 0.0000", "0.0000 0.0000 10.0772"], "supercell_matrix": [[0, 4, 0], [2, -1, -1], [-5, -2, 0]], "nearest_image_Å": 12.3, "means_over_directions_in_r²SCAN": {"optical_permittivity": 6.64, "static_permittivity": 10.0, "mean_longitudinal_optical_phonon_meV": 121}, "masses_of_one_band_and_valley_in_HSE06": {"electron": {"density_of_states": 0.35, "harmonic_mean": 0.34}, "hole": {"density_of_states": 1.6, "harmonic_mean": 0.68}}}, "notes_on_the_results": {"notes_with_values_in_HSE06_unless_they_name_another_method": ["This F_C–Ti_Si(0) lies 0.23 eV above the lowest that was found at that charge, which lies on the hexagonal site of Si and the quasi-cubic site of C. The level between the two charges' lowest states, which needs a change of site, is at 1.96 eV from the valence band's edge."]}, "run_times": ["HSE06 relaxation and search for lower electronic states in our DFT code, 4 runs (160 atoms): 32 to 51 s each on one H100.", "HSE06 in our DFT code: both charges' relaxations, the points of both curves, and the searches for lower electronic states (160 atoms): 292 s on one H100.", "HSE06 relaxation of the perfect supercell, and band edges in the primitive cell, in our DFT code (160 atoms): 17 s on one H200.", "HSE06 electron–phonon couplings with the band edges in our DFT code (160 atoms): 175 s on one H100.", "DD-r²SCAN in our DFT code: both charges' relaxations, the points of both curves, and the searches for lower electronic states (160 atoms): 373 s on one H100.", "DD-r²SCAN relaxation of the perfect supercell, and band edges in the primitive cell, in our DFT code (160 atoms): 17 s on one H200.", "HISS in our DFT code: both charges' relaxations, the points of both curves, and the searches for lower electronic states (160 atoms): 357 s on one H100.", "HISS relaxation of the perfect supercell, and band edges in the primitive cell, in our DFT code (160 atoms): 24 s on one H200.", "r²SCAN in our DFT code: both charges' relaxations, the points of both curves, and the searches for lower electronic states (160 atoms): 1,610 s on 32 vCPUs (AMD EPYC 9755).", "r²SCAN relaxation of the perfect supercell, and band edges in the primitive cell, in our DFT code (160 atoms): 28 s on 32 vCPUs (AMD EPYC)."]}